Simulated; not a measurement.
{"material": "Bi(0001) on TaC(001) (rock salt structure)", "family": "metal films on conducting carbides and nitrides", "design": {"metal": "Bi(0001)", "substrate": "TaC(001)"}, "interface": "Bi(0001) on TaC(001) (rock salt structure)", "metal_structure": "α-arsenic", "model": "A clean film on a clean face, at 0 K. It is strained to a common cell with at least six of its atoms to a layer, and never to a smaller one or a multiple of that, even where the two lattices match, so it usually meets the face at many different sites. The work of adhesion is the work to part them, or twice the metal's surface energy if that is less. The contact angle follows from it by the Young–Dupré equation.", "method": "r²SCAN+rVV10 with PAW at 450 eV, in the DFT code. The learned potential PET-MAD searched for the face's reconstruction and the film's placing, and DFT relaxed the lowest that it found, with the ceramic's lower half held and the film's outer layers rigid. There is no dipole correction. Each material's crystal and surface energy, and an insulator's band edges, were calculated once beforehand, and aren't among this design's timed runs.", "check_against_measurements": {"summary": "The work of adhesion was compared with published wetting, mostly read at second hand (Samsonov 1980, Xiao 1996, Nicholas 1998, Frage 2002, and others). Nearly all is of liquid drops, whose works were divided by 0.78, the median ratio of the liquids' measured tensions to the calculated surface energies. Only six pairs on these crystals were scored, too few for a verdict. Changes between Ag, Cu, Co and Ni on TiN were 0.89 J/m² off, against 1.68 for predicting none. The one change of substrate was 2.7 J/m² off, against a single doubtful angle for Co on ZrN, so the least change is supported only for a change of metal. On TiN and TiC, Ag, Cu, Co and Sn came out 0.5 to 1.2 J/m² too high. Pairs that reacted in the laboratory or were disputed were left out, though some are allowed here, such as Co on TiC. The angle was not scored, and the height is unchecked. Those six are all on the rock salt structure. Two that were found later, Cu on Mo₂C and Ag on Ti₂SnC, were missed by 0.1 and 0.2 J/m². The second was calculated to wet fully, so its value is just twice silver's surface energy. The other structures are unchecked, as are films of Sb, Bi and compounds.", "properties": {"work of adhesion": {"bar": "missed, with an error in a change of 1.30 J/m² where at most 0.45 was allowed, on 4 independent changes where 8 were needed", "least_change_taken_as_resolved": "1.5 J/m²"}}}, "warnings": ["There is no spin–orbit coupling, which weakens the bonds of metallic bismuth, and lowers the conduction edge of a compound of lead or bismuth."], "work_of_adhesion_J_per_m2": 0.62, "work_to_part_J_per_m2": 0.71, "work_to_part_before_sides_relax_J_per_m2": 0.8, "work_to_part_by_PET_MAD_J_per_m2": 0.31, "given_back_as_sides_relax_J_per_m2": {"film": 0.03, "ceramic": 0.07}, "contact_angle_degrees": 0, "metal_surface_energy_J_per_m2": 0.31, "ceramic_surface_energy_mean_of_both_faces_J_per_m2": 2.14, "first_layer_above_highest_ceramic_atom_angstrom": 2.91, "first_layer_to_nearest_ceramic_atom": {"Bi–C": {"least_angstrom": 2.91, "mean_angstrom": 3.24, "film_atoms": 7, "film_atoms_near_the_least": 3, "near_means_within_angstrom": 0.35}, "Bi–Ta": {"least_angstrom": 3.11, "mean_angstrom": 3.25, "film_atoms": 7, "film_atoms_near_the_least": 6, "near_means_within_angstrom": 0.35}}, "in_the_top_angstrom_of_a_cell_of_the_bare_face": "1 C and 1 Ta", "area_angstrom2": 119.0, "film_principal_strains": [0.0221, -0.0598], "angle_as_laid_between_film_shortest_in_plane_bond_and_face_shortest_repeat_degrees": 11.3, "k_mesh": [6, 1, 1], "crystals": ["Bi is indexed in R-3m, with a = 4.521 Å, c = 12.034 Å, as DFT relaxed it. It started from the Crystallography Open Database's entry 9009658, which PET-MAD relaxed first."], "structure_relaxed_by_PET_MAD": {"cell_angstrom": [[3.15, 3.15, 0.0], [-18.898, 18.898, 0.0], [0.0, 0.0, 30.918]], "elements": ["C", "C", "C", "C", "C", "C", "C", "C", "C", "C", "C", "C", "Ta", "Ta", "Ta", "Ta", "Ta", "Ta", "Ta", "Ta", "Ta", "Ta", "Ta", "Ta", "C", "C", "C", "C", "C", "C", "C", "C", "C", "C", "C", "C", "Ta", "Ta", "Ta", "Ta", "Ta", "Ta", "Ta", "Ta", "Ta", "Ta", "Ta", "Ta", "C", "C", "C", "C", "C", "C", "C", "C", "C", "C", "C", "C", "Ta", "Ta", "Ta", "Ta", "Ta", "Ta", "Ta", "Ta", "Ta", "Ta", "Ta", "Ta", "C", "C", "C", "C", "C", "C", "C", "C", "C", "C", "C", "C", "Ta", "Ta", "Ta", "Ta", "Ta", "Ta", "Ta", "Ta", "Ta", "Ta", "Ta", "Ta", "Bi", "Bi", "Bi", "Bi", "Bi", "Bi", "Bi", "Bi", "Bi", "Bi", "Bi", "Bi", "Bi", "Bi", "Bi", "Bi", "Bi", "Bi", "Bi", "Bi", "Bi", "Bi", "Bi", "Bi", "Bi", "Bi", "Bi", "Bi", "Bi", "Bi", "Bi", "Bi", "Bi", "Bi", "Bi", "Bi", "Bi", "Bi", "Bi", "Bi", "Bi", "Bi"], "positions_angstrom": [[-14.174, 17.322, 5.5], [-14.174, 20.472, 5.5], [-11.025, 14.172, 5.5], [-11.025, 17.322, 5.5], [-7.875, 11.023, 5.5], [-7.875, 14.172, 5.5], [-4.726, 7.873, 5.5], [-4.726, 11.023, 5.5], [-1.576, 4.724, 5.5], [-1.576, 7.873, 5.5], [1.574, 1.574, 5.5], [1.574, 4.724, 5.5], [-12.599, 18.897, 5.703], [-15.749, 18.897, 5.703], [-9.45, 15.747, 5.703], [-12.599, 15.747, 5.703], [-6.3, 12.598, 5.703], [-9.45, 12.598, 5.703], [-3.15, 9.448, 5.703], [-6.3, 9.448, 5.703], [-0.001, 6.298, 5.703], [-3.15, 6.298, 5.703], [3.149, 3.149, 5.703], [-0.001, 3.149, 5.703], [-15.748, 15.748, 7.799], [-15.748, 18.898, 7.799], [-12.599, 12.599, 7.799], [-12.599, 15.748, 7.799], [-9.449, 9.449, 7.799], [-9.449, 12.599, 7.799], [-6.299, 6.299, 7.799], [-6.299, 9.449, 7.799], [-3.15, 3.15, 7.799], [-3.15, 6.299, 7.799], [0.0, 0.0, 7.799], [-0.0, 3.15, 7.799], [-14.173, 17.323, 7.799], [-17.323, 17.323, 7.799], [-11.024, 14.173, 7.799], [-14.173, 14.173, 7.799], [-7.874, 11.024, 7.799], [-11.024, 11.024, 7.799], [-4.724, 7.874, 7.799], [-7.874, 7.874, 7.799], [-1.575, 4.724, 7.799], [-4.724, 4.724, 7.799], [1.575, 1.575, 7.799], [-1.575, 1.575, 7.799], [-14.167, 17.322, 10.039], [-17.322, 17.323, 10.036], [-11.008, 14.175, 10.071], [-14.169, 14.182, 10.078], [-7.88, 11.014, 10.051], [-11.028, 11.028, 10.047], [-4.718, 7.881, 10.052], [-7.875, 7.873, 10.046], [-1.587, 4.723, 10.069], [-4.718, 4.72, 10.045], [1.57, 1.577, 10.046], [-1.579, 1.566, 10.082], [-15.733, 15.738, 9.983], [-15.75, 18.901, 9.97], [-12.607, 12.624, 10.002], [-12.577, 15.74, 10.0], [-9.457, 9.442, 9.982], [-9.448, 12.598, 9.988], [-6.291, 6.306, 9.981], [-6.3, 9.448, 9.986], [-3.139, 3.125, 9.999], [-3.149, 6.301, 9.986], [-0.013, 0.01, 9.99], [-0.018, 3.155, 10.004], [-12.612, 18.916, 12.313], [-15.747, 18.895, 12.292], [-9.429, 15.758, 12.346], [-12.592, 15.763, 12.349], [-6.315, 12.581, 12.308], [-9.437, 12.584, 12.321], [-3.136, 9.461, 12.311], [-6.303, 9.445, 12.324], [-0.019, 6.291, 12.343], [-3.162, 6.316, 12.317], [3.161, 3.13, 12.328], [-0.009, 3.134, 12.353], [-14.175, 17.334, 12.113], [-14.172, 20.47, 12.107], [-11.003, 14.17, 12.173], [-11.022, 17.338, 12.196], [-7.878, 11.016, 12.138], [-7.868, 14.171, 12.119], [-4.723, 7.878, 12.139], [-4.726, 11.02, 12.118], [-1.592, 4.727, 12.169], [-1.581, 7.876, 12.118], [1.574, 1.565, 12.121], [1.574, 4.71, 12.195], [-24.333, 32.022, 15.357], [-23.102, 27.799, 15.363], [-18.332, 26.993, 15.33], [-17.189, 23.032, 15.417], [-12.746, 22.096, 15.351], [-11.356, 17.862, 15.322], [-29.072, 32.835, 15.39], [-26.91, 31.336, 16.979], [-22.444, 30.284, 17.017], [-20.942, 26.323, 16.935], [-16.487, 25.417, 17.114], [-15.214, 21.365, 17.057], [-10.762, 20.366, 16.92], [-28.363, 35.218, 17.088], [-26.037, 33.846, 19.794], [-24.687, 29.796, 19.794], [-20.188, 28.896, 19.794], [-18.838, 24.847, 19.794], [-14.338, 23.947, 19.794], [-12.988, 19.898, 19.794], [-11.638, 15.848, 19.794], [-24.087, 32.196, 21.407], [-22.737, 28.147, 21.407], [-18.238, 27.247, 21.407], [-16.888, 23.197, 21.407], [-12.388, 22.297, 21.407], [-11.039, 18.248, 21.407], [-28.586, 33.096, 21.407], [-26.637, 31.446, 23.805], [-22.137, 30.546, 23.805], [-20.787, 26.497, 23.805], [-16.288, 25.597, 23.805], [-14.938, 21.547, 23.805], [-10.439, 20.648, 23.805], [-27.987, 35.496, 23.805], [-26.037, 33.846, 25.418], [-24.687, 29.796, 25.418], [-20.188, 28.896, 25.418], [-18.838, 24.847, 25.418], [-14.338, 23.947, 25.418], [-12.988, 19.898, 25.418], [-11.638, 15.848, 25.418]]}, "structure_relaxed_by_DFT": {"cell_angstrom": [[3.15, 3.15, 0.0], [-18.898, 18.898, 0.0], [0.0, 0.0, 30.918]], "elements": ["C", "C", "C", "C", "C", "C", "C", "C", "C", "C", "C", "C", "Ta", "Ta", "Ta", "Ta", "Ta", "Ta", "Ta", "Ta", "Ta", "Ta", "Ta", "Ta", "C", "C", "C", "C", "C", "C", "C", "C", "C", "C", "C", "C", "Ta", "Ta", "Ta", "Ta", "Ta", "Ta", "Ta", "Ta", "Ta", "Ta", "Ta", "Ta", "C", "C", "C", "C", "C", "C", "C", "C", "C", "C", "C", "C", "Ta", "Ta", "Ta", "Ta", "Ta", "Ta", "Ta", "Ta", "Ta", "Ta", "Ta", "Ta", "C", "C", "C", "C", "C", "C", "C", "C", "C", "C", "C", "C", "Ta", "Ta", "Ta", "Ta", "Ta", "Ta", "Ta", "Ta", "Ta", "Ta", "Ta", "Ta", "Bi", "Bi", "Bi", "Bi", "Bi", "Bi", "Bi", "Bi", "Bi", "Bi", "Bi", "Bi", "Bi", "Bi", "Bi", "Bi", "Bi", "Bi", "Bi", "Bi", "Bi", "Bi", "Bi", "Bi", "Bi", "Bi", "Bi", "Bi", "Bi", "Bi", "Bi", "Bi", "Bi", "Bi", "Bi", "Bi", "Bi", "Bi", "Bi", "Bi", "Bi", "Bi"], "positions_angstrom": [[-14.174, 17.322, 5.5], [-14.174, 20.472, 5.5], [-11.025, 14.172, 5.5], [-11.025, 17.322, 5.5], [-7.875, 11.023, 5.5], [-7.875, 14.172, 5.5], [-4.726, 7.873, 5.5], [-4.726, 11.023, 5.5], [-1.576, 4.724, 5.5], [-1.576, 7.873, 5.5], [1.574, 1.574, 5.5], [1.574, 4.724, 5.5], [-12.599, 18.897, 5.703], [-15.749, 18.897, 5.703], [-9.45, 15.747, 5.703], [-12.599, 15.747, 5.703], [-6.3, 12.598, 5.703], [-9.45, 12.598, 5.703], [-3.15, 9.448, 5.703], [-6.3, 9.448, 5.703], [-0.001, 6.298, 5.703], [-3.15, 6.298, 5.703], [3.149, 3.149, 5.703], [-0.001, 3.149, 5.703], [-15.748, 15.748, 7.799], [-15.748, 18.898, 7.799], [-12.599, 12.599, 7.799], [-12.599, 15.748, 7.799], [-9.449, 9.449, 7.799], [-9.449, 12.599, 7.799], [-6.299, 6.299, 7.799], [-6.299, 9.449, 7.799], [-3.15, 3.15, 7.799], [-3.15, 6.299, 7.799], [0.0, 0.0, 7.799], [0.0, 3.15, 7.799], [-14.173, 17.323, 7.799], [-17.323, 17.323, 7.799], [-11.024, 14.173, 7.799], [-14.173, 14.173, 7.799], [-7.874, 11.024, 7.799], [-11.024, 11.024, 7.799], [-4.724, 7.874, 7.799], [-7.874, 7.874, 7.799], [-1.575, 4.724, 7.799], [-4.724, 4.724, 7.799], [1.575, 1.575, 7.799], [-1.575, 1.575, 7.799], [-14.17, 17.323, 10.053], [-17.321, 17.324, 10.048], [-11.017, 14.176, 10.056], [-14.166, 14.173, 10.039], [-7.878, 11.027, 10.05], [-11.027, 11.022, 10.06], [-4.715, 7.879, 10.043], [-7.876, 7.869, 10.059], [-1.566, 4.723, 10.051], [-4.719, 4.727, 10.052], [1.567, 1.575, 10.058], [-1.574, 1.58, 10.057], [-15.728, 15.73, 9.948], [-15.752, 18.906, 9.937], [-12.606, 12.619, 9.964], [-12.579, 15.735, 9.961], [-9.447, 9.443, 9.951], [-9.454, 12.597, 9.954], [-6.291, 6.313, 9.942], [-6.31, 9.45, 9.948], [-3.132, 3.136, 9.963], [-3.135, 6.293, 9.952], [-0.018, 0.011, 9.947], [-0.004, 3.16, 9.97], [-12.604, 18.907, 12.261], [-15.738, 18.888, 12.232], [-9.435, 15.764, 12.276], [-12.588, 15.759, 12.269], [-6.318, 12.578, 12.254], [-9.441, 12.585, 12.254], [-3.124, 9.46, 12.246], [-6.301, 9.44, 12.257], [-0.005, 6.295, 12.268], [-3.15, 6.318, 12.252], [3.162, 3.138, 12.264], [-0.004, 3.146, 12.283], [-14.173, 17.332, 12.104], [-14.171, 20.469, 12.103], [-11.007, 14.177, 12.163], [-11.015, 17.335, 12.159], [-7.877, 11.013, 12.148], [-7.873, 14.168, 12.113], [-4.716, 7.878, 12.13], [-4.724, 11.017, 12.121], [-1.579, 4.729, 12.16], [-1.574, 7.884, 12.104], [1.58, 1.565, 12.121], [1.581, 4.714, 12.175], [-24.188, 32.096, 15.184], [-23.114, 27.909, 15.158], [-18.257, 27.05, 15.168], [-17.127, 23.025, 15.298], [-12.77, 22.236, 15.126], [-11.28, 17.911, 15.2], [-28.988, 32.866, 15.238], [-26.772, 31.442, 16.786], [-22.364, 30.354, 16.893], [-20.898, 26.45, 16.691], [-16.449, 25.461, 16.963], [-15.14, 21.424, 16.948], [-10.74, 20.499, 16.676], [-28.285, 35.265, 16.948], [-26.086, 33.832, 19.381], [-24.736, 29.782, 19.381], [-20.236, 28.882, 19.381], [-18.886, 24.833, 19.381], [-14.387, 23.933, 19.381], [-13.037, 19.883, 19.381], [-11.687, 15.834, 19.381], [-24.136, 32.182, 20.994], [-22.786, 28.132, 20.994], [-18.286, 27.232, 20.994], [-16.937, 23.183, 20.994], [-12.437, 22.283, 20.994], [-11.087, 18.233, 20.994], [-28.635, 33.082, 20.994], [-26.686, 31.432, 23.392], [-22.186, 30.532, 23.392], [-20.836, 26.482, 23.392], [-16.337, 25.583, 23.392], [-14.987, 21.533, 23.392], [-10.487, 20.633, 23.392], [-28.035, 35.482, 23.392], [-26.086, 33.832, 25.005], [-24.736, 29.782, 25.005], [-20.236, 28.882, 25.005], [-18.886, 24.833, 25.005], [-14.387, 23.933, 25.005], [-13.037, 19.883, 25.005], [-11.687, 15.834, 25.005]]}, "work_of_adhesion_is_capped": "The calculated work to part is larger than the metal's own work of cohesion, so the work of adhesion is the latter. The work to part is the interface's, and a margin of under about 0.1 J/m² doesn't settle which would break first.", "run_times": ["search of a film's placings with PET-MAD (138 atoms): 86 s on 16 vCPUs (Intel Xeon).", "r²SCAN+rVV10 relaxation of a slab, 5 runs (42 to 138 atoms): 81 to 998 s each on 16 vCPUs (AMD EPYC, Intel Xeon)."]}